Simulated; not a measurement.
{"material": "amorphous Ta₀.₇Hf₀.₃O₂.₃₅ on 4H-SiC", "family": "amorphous insulators on GaN and silicon carbide", "design": {"channel": "4H-SiC", "host": "Ta", "guest": "Hf", "share": 0.3, "nitrogen": 0}, "what": "one periodic stack of amorphous Ta₀.₇Hf₀.₃O₂.₃₅ and 4H-SiC(0001), with two interfaces", "formula": "Hf8Ta18C120H24O73Si120", "method": "Quenched from the melt with the learned potential PET-MAD, and partly relaxed in r²SCAN with the channel's inner planes held. The barriers use this stack's line-up, HSE06 edges for the channel, and dielectric-dependent PBE0 edges for the vibrating glass. The channel is two mirrored halves, whose backs are capped with hydrogen and face each other across a gap.", "check_against_measurements": {"summary": "Barriers for holes were compared with 18 photoemission values from three groups, mostly of simple oxides on GaN. A change of insulator within one group's values was 0.63 eV off, against 1.03 eV for predicting no change, but among the metal oxides alone it was hardly better than predicting no change. Barriers for electrons failed the same check (1.6 eV off, no better than no change), and oxynitrides, the interface's own dipole and the other properties are unchecked.", "properties": {"barrier for holes": {"bar": "missed, with an error in a change of 0.63 eV, where 0.5 was allowed and predicting no change gives 1.03", "least_change_taken_as_resolved": "0.65 eV"}}, "failed": {"barrier for electrons": "an error in a change of 1.63 eV, against a bar of 0.50 and 1.60 for predicting no change"}}, "known_limit": "Against 12 measured cases on GaN and SiC, ten of this method's conduction edges were within about 0.8 eV, as often high as low. MgO's was about 3 eV too low, and that of an oxide of Al and Ti 1.5 eV too high. So a change in the barrier for electrons between insulators was no better than predicting none.", "caveats": ["By our own rule, a cell is partly crystallised if its cations' strongest Bragg peak is over half a perfect crystal's. Glassy ones have 0.15 to 0.4 of it, and some lie between.", "The hybrid's gaps of these glasses can miss those of real films by about 2 eV either way. Silica's is 9.9 eV against a measured 8.9 (Afanas'ev and Stesmans, 2000), and MgO's barriers on GaN are 2.3 eV for holes and 0.1 for electrons, against a measured 1.2 and 2.8 (Supardan and colleagues, 2019)."], "quench_ps": 13.8, "partly_crystallised": false, "strongest_bragg_peak_of_the_cations": 0.348, "barriers_ev": {"electrons": 0.697, "holes": 1.91}, "r2scan_gap_at_one_k_point_ev": 2.867, "largest_force_left_ev_angstrom": 0.029, "structure_from_learned_potential": {"lattice_angstrom": [[9.228, 5.328, 0.0], [-9.228, 5.328, 0.0], [0.0, 0.0, 43.606]], "sites_fractional": [["Si", 0.0026, 0.5051, 0.6283], ["Si", 0.1625, 0.8364, 0.6287], ["Si", 0.0024, 0.0067, 0.6283], ["Si", 0.1645, 0.3363, 0.627], ["Si", 0.3329, 0.6739, 0.6284], ["Si", 0.3341, 0.171, 0.6278], ["Si", 0.4968, 0.4971, 0.6293], ["Si", 0.662, 0.8324, 0.6285], ["Si", 0.5042, 0.0075, 0.6277], ["Si", 0.6691, 0.3348, 0.6302], ["Si", 0.8312, 0.6735, 0.6301], ["Si", 0.8352, 0.1699, 0.6285], ["C", 0.167, 0.6717, 0.6137], ["C", 0.3325, 0.0023, 0.6149], ["C", 0.1678, 0.1706, 0.6132], ["C", 0.3338, 0.5049, 0.6151], ["C", 0.4995, 0.8371, 0.6137], ["C", 0.5024, 0.3354, 0.6144], ["C", 0.6628, 0.6658, 0.6146], ["C", 0.8318, 0.0005, 0.6148], ["C", 0.6703, 0.1718, 0.6137], ["C", 0.8339, 0.5055, 0.616], ["C", 0.9978, 0.8372, 0.6143], ["C", 0.9987, 0.3369, 0.6133], ["Si", 0.1668, 0.6676, 0.5706], ["Si", 0.3329, 0.0001, 0.571], ["Si", 0.1668, 0.167, 0.5703], ["Si", 0.3338, 0.5012, 0.571], ["Si", 0.4999, 0.8338, 0.5706], ["Si", 0.5008, 0.3339, 0.5709], ["Si", 0.6659, 0.6661, 0.5711], ["Si", 0.8328, 0.9999, 0.571], ["Si", 0.6676, 0.1679, 0.5707], ["Si", 0.8332, 0.501, 0.5716], ["Si", 0.9993, 0.8337, 0.5709], ["Si", 0.9993, 0.3339, 0.5705], ["C", 0.1667, 0.5, 0.5564], ["C", 0.3333, 0.8333, 0.5564], ["C", 0.1667, 1.0, 0.5564], ["C", 0.3333, 0.3333, 0.5564], ["C", 0.5, 0.6667, 0.5564], ["C", 0.5, 0.1667, 0.5564], ["C", 0.6667, 0.5, 0.5564], ["C", 0.8333, 0.8333, 0.5564], ["C", 0.6667, 1.0, 0.5564], ["C", 0.8333, 0.3333, 0.5564], ["C", 0.0, 0.6667, 0.5564], ["C", 0.0, 0.1667, 0.5564], ["Si", 0.1667, 0.5, 0.513], ["Si", 0.3333, 0.8333, 0.513], ["Si", 0.1667, 1.0, 0.513], ["Si", 0.3333, 0.3333, 0.513], ["Si", 0.5, 0.6667, 0.513], ["Si", 0.5, 0.1667, 0.513], ["Si", 0.6667, 0.5, 0.513], ["Si", 0.8333, 0.8333, 0.513], ["Si", 0.6667, 1.0, 0.513], ["Si", 0.8333, 0.3333, 0.513], ["Si", 0.0, 0.6667, 0.513], ["Si", 0.0, 0.1667, 0.513], ["C", 0.1667, 0.6667, 0.4985], ["C", 0.3333, 0.0, 0.4985], ["C", 0.1667, 0.1667, 0.4985], ["C", 0.3333, 0.5, 0.4985], ["C", 0.5, 0.8333, 0.4985], ["C", 0.5, 0.3333, 0.4985], ["C", 0.6667, 0.6667, 0.4985], ["C", 0.8333, 0.0, 0.4985], ["C", 0.6667, 0.1667, 0.4985], ["C", 0.8333, 0.5, 0.4985], ["C", 0.0, 0.8333, 0.4985], ["C", 0.0, 0.3333, 0.4985], ["Si", 0.1667, 0.6667, 0.4552], ["Si", 0.3333, 0.0, 0.4552], ["Si", 0.1667, 0.1667, 0.4552], ["Si", 0.3333, 0.5, 0.4552], ["Si", 0.5, 0.8333, 0.4552], ["Si", 0.5, 0.3333, 0.4552], ["Si", 0.6667, 0.6667, 0.4552], ["Si", 0.8333, 0.0, 0.4552], ["Si", 0.6667, 0.1667, 0.4552], ["Si", 0.8333, 0.5, 0.4552], ["Si", 0.0, 0.8333, 0.4552], ["Si", 0.0, 0.3333, 0.4552], ["C", 1.0, 0.5, 0.4409], ["C", 0.1667, 0.8333, 0.4409], ["C", 0.0, 0.0, 0.4409], ["C", 0.1667, 0.3333, 0.4409], ["C", 0.3333, 0.6667, 0.4409], ["C", 0.3333, 0.1667, 0.4409], ["C", 0.5, 0.5, 0.4409], ["C", 0.6667, 0.8333, 0.4409], ["C", 0.5, 1.0, 0.4409], ["C", 0.6667, 0.3333, 0.4409], ["C", 0.8333, 0.6667, 0.4409], ["C", 0.8333, 0.1667, 0.4409], ["Si", 1.0, 0.5, 0.3975], ["Si", 0.1667, 0.8333, 0.3975], ["Si", 0.0, 0.0, 0.3975], ["Si", 0.1667, 0.3333, 0.3975], ["Si", 0.3333, 0.6667, 0.3975], ["Si", 0.3333, 0.1667, 0.3975], ["Si", 0.5, 0.5, 0.3975], ["Si", 0.6667, 0.8333, 0.3975], ["Si", 0.5, 1.0, 0.3975], ["Si", 0.6667, 0.3333, 0.3975], ["Si", 0.8333, 0.6667, 0.3975], ["Si", 0.8333, 0.1667, 0.3975], ["C", 0.1667, 0.6667, 0.383], ["C", 0.3333, 0.0, 0.383], ["C", 0.1667, 0.1667, 0.383], ["C", 0.3333, 0.5, 0.383], ["C", 0.5, 0.8333, 0.383], ["C", 0.5, 0.3333, 0.383], ["C", 0.6667, 0.6667, 0.383], ["C", 0.8333, 0.0, 0.383], ["C", 0.6667, 0.1667, 0.383], ["C", 0.8333, 0.5, 0.383], ["C", 0.0, 0.8333, 0.383], ["C", 0.0, 0.3333, 0.383], ["H", 0.1667, 0.6667, 0.3585], ["H", 0.3333, 0.0, 0.3585], ["H", 0.1667, 0.1667, 0.3585], ["H", 0.3333, 0.5, 0.3585], ["H", 0.5, 0.8333, 0.3585], ["H", 0.5, 0.3333, 0.3585], ["H", 0.6667, 0.6667, 0.3585], ["H", 0.8333, 0.0, 0.3585], ["H", 0.6667, 0.1667, 0.3585], ["H", 0.8333, 0.5, 0.3585], ["H", 0.0, 0.8333, 0.3585], ["H", 0.0, 0.3333, 0.3585], ["Si", 0.9994, 0.4998, 0.0002], ["Si", 0.1631, 0.831, 0.9996], ["Si", 0.002, 0.0009, 0.0004], ["Si", 0.1676, 0.3333, 0.0004], ["Si", 0.3381, 0.6681, 0.9992], ["Si", 0.3353, 0.1679, 0.0003], ["Si", 0.501, 0.5013, 0.0003], ["Si", 0.6679, 0.833, 0.0009], ["Si", 0.4972, 0.0016, 0.9981], ["Si", 0.6641, 0.3341, 0.9996], ["Si", 0.831, 0.665, 0.0003], ["Si", 0.8334, 0.163, 0.9979], ["C", 0.1687, 0.6666, 0.0136], ["C", 0.331, 0.9984, 0.0136], ["C", 0.1687, 0.1671, 0.0152], ["C", 0.3347, 0.5012, 0.0143], ["C", 0.5012, 0.8372, 0.0138], ["C", 0.4998, 0.3343, 0.0147], ["C", 0.667, 0.666, 0.0151], ["C", 0.8344, 0.9999, 0.0143], ["C", 0.6662, 0.1667, 0.0124], ["C", 0.832, 0.4988, 0.0144], ["C", 0.998, 0.8314, 0.0143], ["C", 0.9984, 0.3321, 0.0134], ["Si", 0.1673, 0.6667, 0.0573], ["Si", 0.3328, 0.9994, 0.0574], ["Si", 0.1673, 0.1668, 0.0579], ["Si", 0.3337, 0.5003, 0.0576], ["Si", 0.5, 0.8345, 0.0573], ["Si", 0.4998, 0.3336, 0.0578], ["Si", 0.6669, 0.6665, 0.058], ["Si", 0.8336, 0.0003, 0.0576], ["Si", 0.6666, 0.1665, 0.0568], ["Si", 0.8328, 0.4996, 0.0577], ["Si", 0.9995, 0.8329, 0.0577], ["Si", 0.9993, 0.3328, 0.0572], ["C", 0.1667, 0.5, 0.0721], ["C", 0.3333, 0.8333, 0.0721], ["C", 0.1667, 1.0, 0.0721], ["C", 0.3333, 0.3333, 0.0721], ["C", 0.5, 0.6667, 0.0721], ["C", 0.5, 0.1667, 0.0721], ["C", 0.6667, 0.5, 0.0721], ["C", 0.8333, 0.8333, 0.0721], ["C", 0.6667, 1.0, 0.0721], ["C", 0.8333, 0.3333, 0.0721], ["C", 0.0, 0.6667, 0.0721], ["C", 0.0, 0.1667, 0.0721], ["Si", 0.1667, 0.5, 0.1155], ["Si", 0.3333, 0.8333, 0.1155], ["Si", 0.1667, 1.0, 0.1155], ["Si", 0.3333, 0.3333, 0.1155], ["Si", 0.5, 0.6667, 0.1155], ["Si", 0.5, 0.1667, 0.1155], ["Si", 0.6667, 0.5, 0.1155], ["Si", 0.8333, 0.8333, 0.1155], ["Si", 0.6667, 1.0, 0.1155], ["Si", 0.8333, 0.3333, 0.1155], ["Si", 0.0, 0.6667, 0.1155], ["Si", 0.0, 0.1667, 0.1155], ["C", 0.1667, 0.6667, 0.1299], ["C", 0.3333, 0.0, 0.1299], ["C", 0.1667, 0.1667, 0.1299], ["C", 0.3333, 0.5, 0.1299], ["C", 0.5, 0.8333, 0.1299], ["C", 0.5, 0.3333, 0.1299], ["C", 0.6667, 0.6667, 0.1299], ["C", 0.8333, 0.0, 0.1299], ["C", 0.6667, 0.1667, 0.1299], ["C", 0.8333, 0.5, 0.1299], ["C", 0.0, 0.8333, 0.1299], ["C", 0.0, 0.3333, 0.1299], ["Si", 0.1667, 0.6667, 0.1732], ["Si", 0.3333, 0.0, 0.1732], ["Si", 0.1667, 0.1667, 0.1732], ["Si", 0.3333, 0.5, 0.1732], ["Si", 0.5, 0.8333, 0.1732], ["Si", 0.5, 0.3333, 0.1732], ["Si", 0.6667, 0.6667, 0.1732], ["Si", 0.8333, 0.0, 0.1732], ["Si", 0.6667, 0.1667, 0.1732], ["Si", 0.8333, 0.5, 0.1732], ["Si", 0.0, 0.8333, 0.1732], ["Si", 0.0, 0.3333, 0.1732], ["C", 1.0, 0.5, 0.1875], ["C", 0.1667, 0.8333, 0.1875], ["C", 0.0, 0.0, 0.1875], ["C", 0.1667, 0.3333, 0.1875], ["C", 0.3333, 0.6667, 0.1875], ["C", 0.3333, 0.1667, 0.1875], ["C", 0.5, 0.5, 0.1875], ["C", 0.6667, 0.8333, 0.1875], ["C", 0.5, 1.0, 0.1875], ["C", 0.6667, 0.3333, 0.1875], ["C", 0.8333, 0.6667, 0.1875], ["C", 0.8333, 0.1667, 0.1875], ["Si", 1.0, 0.5, 0.231], ["Si", 0.1667, 0.8333, 0.231], ["Si", 0.0, 0.0, 0.231], ["Si", 0.1667, 0.3333, 0.231], ["Si", 0.3333, 0.6667, 0.231], ["Si", 0.3333, 0.1667, 0.231], ["Si", 0.5, 0.5, 0.231], ["Si", 0.6667, 0.8333, 0.231], ["Si", 0.5, 1.0, 0.231], ["Si", 0.6667, 0.3333, 0.231], ["Si", 0.8333, 0.6667, 0.231], ["Si", 0.8333, 0.1667, 0.231], ["C", 0.1667, 0.6667, 0.2454], ["C", 0.3333, 0.0, 0.2454], ["C", 0.1667, 0.1667, 0.2454], ["C", 0.3333, 0.5, 0.2454], ["C", 0.5, 0.8333, 0.2454], ["C", 0.5, 0.3333, 0.2454], ["C", 0.6667, 0.6667, 0.2454], ["C", 0.8333, 0.0, 0.2454], ["C", 0.6667, 0.1667, 0.2454], ["C", 0.8333, 0.5, 0.2454], ["C", 0.0, 0.8333, 0.2454], ["C", 0.0, 0.3333, 0.2454], ["H", 0.1667, 0.6667, 0.27], ["H", 0.3333, 0.0, 0.27], ["H", 0.1667, 0.1667, 0.27], ["H", 0.3333, 0.5, 0.27], ["H", 0.5, 0.8333, 0.27], ["H", 0.5, 0.3333, 0.27], ["H", 0.6667, 0.6667, 0.27], ["H", 0.8333, 0.0, 0.27], ["H", 0.6667, 0.1667, 0.27], ["H", 0.8333, 0.5, 0.27], ["H", 0.0, 0.8333, 0.27], ["H", 0.0, 0.3333, 0.27], ["Ta", 0.6474, 0.4815, 0.9318], ["O", 0.0415, 0.4913, 0.7867], ["O", 0.6068, 0.6144, 0.9109], ["O", 0.5275, 0.7708, 0.846], ["Ta", 0.1172, 0.9925, 0.8776], ["O", 0.493, 0.4955, 0.8463], ["Ta", 0.3785, 0.3495, 0.873], ["O", 0.8675, 0.6152, 0.7701], ["O", 0.6475, 0.3431, 0.9619], ["Ta", 0.08, 0.3939, 0.8184], ["O", 0.8211, 0.5288, 0.9125], ["O", 0.3252, 0.8498, 0.7151], ["O", 0.4921, 0.4833, 0.6677], ["O", 0.8489, 0.1758, 0.6662], ["O", 0.9953, 0.5168, 0.9627], ["O", 0.6769, 0.3348, 0.7929], ["O", 0.9232, 0.0283, 0.7179], ["Ta", 0.0724, 0.0605, 0.8008], ["O", 0.919, 0.9412, 0.7771], ["Ta", 0.6705, 0.1535, 0.7994], ["O", 0.9974, 0.3234, 0.9072], ["O", 0.6581, 0.0373, 0.7199], ["O", 0.5651, 0.5212, 0.7861], ["O", 0.1495, 0.5679, 0.7281], ["Hf", 0.3171, 0.997, 0.7517], ["O", 0.8032, 0.7634, 0.7263], ["O", 0.2035, 0.3774, 0.8558], ["O", 0.1695, 0.8686, 0.8514], ["O", 0.5759, 0.0588, 0.8361], ["Ta", 0.5154, 0.7057, 0.9329], ["O", 0.0125, 0.6935, 0.7163], ["O", 0.6589, 0.8151, 0.964], ["O", 0.5161, 0.5147, 0.9624], ["O", 0.2716, 0.3563, 0.908], ["O", 0.4305, 0.9687, 0.8934], ["O", 0.0255, 0.5221, 0.6657], ["O", 0.6071, 0.8845, 0.9122], ["Ta", 0.3987, 0.2997, 0.7014], ["Hf", 0.172, 0.1691, 0.9386], ["O", 0.6376, 0.8135, 0.6661], ["Ta", 0.1572, 0.6735, 0.6933], ["O", 0.3564, 0.6271, 0.9024], ["Ta", 0.5002, 0.6298, 0.8115], ["Ta", 0.9991, 0.66, 0.9361], ["O", 0.5115, 0.3213, 0.9047], ["O", 0.1015, 0.6129, 0.9061], ["O", 0.361, 0.6735, 0.962], ["O", 0.8865, 0.2777, 0.8242], ["O", 0.3292, 0.6945, 0.6668], ["Ta", 0.1719, 0.4728, 0.8912], ["Hf", 0.7428, 0.9147, 0.7519], ["O", 0.0136, 0.9972, 0.8415], ["Ta", 0.0268, 0.2052, 0.6965], ["O", 0.1704, 0.3255, 0.9635], ["Ta", 0.0438, 0.6808, 0.8649], ["Hf", 0.7399, 0.2387, 0.7018], ["Ta", 0.5743, 0.9364, 0.8683], ["O", 0.0132, 0.022, 0.6658], ["Hf", 0.5054, 0.8735, 0.6959], ["O", 0.342, 0.171, 0.9623], ["O", 0.1895, 0.7954, 0.7721], ["O", 0.6746, 0.3257, 0.6675], ["O", 0.0167, 0.8001, 0.8995], ["O", 0.1589, 0.9844, 0.7249], ["O", 0.3092, 0.549, 0.8044], ["O", 0.1075, 0.2501, 0.7977], ["O", 0.2674, 0.0737, 0.9099], ["O", 0.1518, 0.33, 0.6637], ["Ta", 0.6816, 0.4645, 0.7634], ["O", 0.8278, 0.6502, 0.9619], ["O", 0.2864, 0.1715, 0.8551], ["O", 0.6695, 0.1806, 0.9133], ["O", 0.7444, 0.3754, 0.7327], ["O", 0.7718, 0.047, 0.8717], ["O", 0.1408, 0.8259, 0.6663], ["O", 0.9443, 0.2968, 0.7162], ["O", 0.7743, 0.091, 0.7764], ["O", 0.8318, 0.1475, 0.9608], ["O", 0.4819, 0.0115, 0.96], ["O", 0.2224, 0.2734, 0.7154], ["O", 0.5239, 0.0196, 0.6646], ["O", 0.0172, 0.0104, 0.9635], ["O", 0.114, 0.5446, 0.8527], ["O", 0.1393, 0.8127, 0.9618], ["O", 0.6051, 0.789, 0.785], ["O", 0.5593, 0.7531, 0.7228], ["Hf", 0.6426, 0.6557, 0.6974], ["O", 0.5579, 0.4698, 0.724], ["O", 0.2374, 0.0684, 0.7857], ["Ta", 0.4747, 0.108, 0.9236], ["Ta", 0.0482, 0.625, 0.7582], ["O", 0.4441, 0.1825, 0.7238], ["O", 0.8869, 0.6158, 0.8435], ["O", 0.3396, 0.1857, 0.6651], ["Hf", 0.9903, 0.8742, 0.7012], ["Hf", 0.8293, 0.1299, 0.9152], ["O", 0.0215, 0.0714, 0.9028], ["O", 0.822, 0.6948, 0.6677], ["O", 0.5053, 0.0571, 0.7752]]}, "structure_after_r2scan": {"lattice_angstrom": [[9.228, 5.328, 0.0], [-9.228, 5.328, 0.0], [0.0, 0.0, 43.606]], "sites_fractional": [["Si", 0.0026, 0.5026, 0.6281], ["Si", 0.1629, 0.8342, 0.6287], ["Si", 0.003, 0.0047, 0.6281], ["Si", 0.1651, 0.3344, 0.6271], ["Si", 0.3333, 0.6716, 0.6281], ["Si", 0.3346, 0.1689, 0.6278], ["Si", 0.4971, 0.495, 0.6291], ["Si", 0.6623, 0.8302, 0.6283], ["Si", 0.5053, 0.0058, 0.628], ["Si", 0.6692, 0.3328, 0.6301], ["Si", 0.8318, 0.6713, 0.6298], ["Si", 0.8359, 0.1678, 0.6282], ["C", 0.1671, 0.6697, 0.6137], ["C", 0.3333, 0.0005, 0.6151], ["C", 0.1685, 0.1691, 0.6133], ["C", 0.3341, 0.503, 0.6151], ["C", 0.5, 0.8357, 0.6137], ["C", 0.5025, 0.3334, 0.6143], ["C", 0.6633, 0.6641, 0.6146], ["C", 0.8322, 0.9986, 0.6148], ["C", 0.6707, 0.17, 0.6137], ["C", 0.8341, 0.5035, 0.6159], ["C", 0.9986, 0.8357, 0.6143], ["C", 0.9995, 0.3351, 0.6133], ["Si", 0.1668, 0.6673, 0.5706], ["Si", 0.3331, 0.9998, 0.5711], ["Si", 0.1669, 0.1668, 0.5704], ["Si", 0.3337, 0.5008, 0.571], ["Si", 0.4999, 0.8337, 0.5706], ["Si", 0.5009, 0.3335, 0.571], ["Si", 0.6659, 0.6657, 0.571], ["Si", 0.8328, 0.9994, 0.571], ["Si", 0.6677, 0.1675, 0.5707], ["Si", 0.8332, 0.5005, 0.5715], ["Si", 0.9995, 0.8335, 0.5709], ["Si", 0.9994, 0.3336, 0.5705], ["C", 0.1667, 0.5, 0.5564], ["C", 0.3333, 0.8333, 0.5564], ["C", 0.1667, 1.0, 0.5564], ["C", 0.3333, 0.3333, 0.5564], ["C", 0.5, 0.6667, 0.5564], ["C", 0.5, 0.1667, 0.5564], ["C", 0.6667, 0.5, 0.5564], ["C", 0.8333, 0.8333, 0.5564], ["C", 0.6667, 1.0, 0.5564], ["C", 0.8333, 0.3333, 0.5564], ["C", 0.0, 0.6667, 0.5564], ["C", 0.0, 0.1667, 0.5564], ["Si", 0.1667, 0.5, 0.513], ["Si", 0.3333, 0.8333, 0.513], ["Si", 0.1667, 1.0, 0.513], ["Si", 0.3333, 0.3333, 0.513], ["Si", 0.5, 0.6667, 0.513], ["Si", 0.5, 0.1667, 0.513], ["Si", 0.6667, 0.5, 0.513], ["Si", 0.8333, 0.8333, 0.513], ["Si", 0.6667, 1.0, 0.513], ["Si", 0.8333, 0.3333, 0.513], ["Si", 0.0, 0.6667, 0.513], ["Si", 0.0, 0.1667, 0.513], ["C", 0.1667, 0.6667, 0.4985], ["C", 0.3333, 0.0, 0.4985], ["C", 0.1667, 0.1667, 0.4985], ["C", 0.3333, 0.5, 0.4985], ["C", 0.5, 0.8333, 0.4985], ["C", 0.5, 0.3333, 0.4985], ["C", 0.6667, 0.6667, 0.4985], ["C", 0.8333, 0.0, 0.4985], ["C", 0.6667, 0.1667, 0.4985], ["C", 0.8333, 0.5, 0.4985], ["C", 0.0, 0.8333, 0.4985], ["C", 0.0, 0.3333, 0.4985], ["Si", 0.1667, 0.6667, 0.4552], ["Si", 0.3333, 0.0, 0.4552], ["Si", 0.1667, 0.1667, 0.4552], ["Si", 0.3333, 0.5, 0.4552], ["Si", 0.5, 0.8333, 0.4552], ["Si", 0.5, 0.3333, 0.4552], ["Si", 0.6667, 0.6667, 0.4552], ["Si", 0.8333, 0.0, 0.4552], ["Si", 0.6667, 0.1667, 0.4552], ["Si", 0.8333, 0.5, 0.4552], ["Si", 0.0, 0.8333, 0.4552], ["Si", 0.0, 0.3333, 0.4552], ["C", 1.0, 0.5, 0.4409], ["C", 0.1667, 0.8333, 0.4409], ["C", 0.0, 0.0, 0.4409], ["C", 0.1667, 0.3333, 0.4409], ["C", 0.3333, 0.6667, 0.4409], ["C", 0.3333, 0.1667, 0.4409], ["C", 0.5, 0.5, 0.4409], ["C", 0.6667, 0.8333, 0.4409], ["C", 0.5, 1.0, 0.4409], ["C", 0.6667, 0.3333, 0.4409], ["C", 0.8333, 0.6667, 0.4409], ["C", 0.8333, 0.1667, 0.4409], ["Si", 1.0, 0.5, 0.3975], ["Si", 0.1667, 0.8333, 0.3975], ["Si", 0.0, 0.0, 0.3975], ["Si", 0.1667, 0.3333, 0.3975], ["Si", 0.3333, 0.6667, 0.3975], ["Si", 0.3333, 0.1667, 0.3975], ["Si", 0.5, 0.5, 0.3975], ["Si", 0.6667, 0.8333, 0.3975], ["Si", 0.5, 1.0, 0.3975], ["Si", 0.6667, 0.3333, 0.3975], ["Si", 0.8333, 0.6667, 0.3975], ["Si", 0.8333, 0.1667, 0.3975], ["C", 0.1667, 0.6667, 0.383], ["C", 0.3333, 0.0, 0.383], ["C", 0.1667, 0.1667, 0.383], ["C", 0.3333, 0.5, 0.383], ["C", 0.5, 0.8333, 0.383], ["C", 0.5, 0.3333, 0.383], ["C", 0.6667, 0.6667, 0.383], ["C", 0.8333, 0.0, 0.383], ["C", 0.6667, 0.1667, 0.383], ["C", 0.8333, 0.5, 0.383], ["C", 0.0, 0.8333, 0.383], ["C", 0.0, 0.3333, 0.383], ["H", 0.1667, 0.6667, 0.3585], ["H", 0.3333, 0.0, 0.3585], ["H", 0.1667, 0.1667, 0.3585], ["H", 0.3333, 0.5, 0.3585], ["H", 0.5, 0.8333, 0.3585], ["H", 0.5, 0.3333, 0.3585], ["H", 0.6667, 0.6667, 0.3585], ["H", 0.8333, 0.0, 0.3585], ["H", 0.6667, 0.1667, 0.3585], ["H", 0.8333, 0.5, 0.3585], ["H", 0.0, 0.8333, 0.3585], ["H", 0.0, 0.3333, 0.3585], ["Si", 0.9988, 0.4973, 0.0007], ["Si", 0.1624, 0.8289, 0.9998], ["Si", 0.0007, 0.999, 0.0005], ["Si", 0.1664, 0.3306, 0.0002], ["Si", 0.3369, 0.6657, 0.9996], ["Si", 0.3338, 0.1659, 0.0004], ["Si", 0.5002, 0.4993, 0.0004], ["Si", 0.6672, 0.831, 0.0011], ["Si", 0.4964, 0.9995, 0.9983], ["Si", 0.6633, 0.3322, 0.0], ["Si", 0.8309, 0.6631, 0.0005], ["Si", 0.8318, 0.1608, 0.9983], ["C", 0.1681, 0.6648, 0.0137], ["C", 0.3303, 0.9966, 0.0136], ["C", 0.1675, 0.1652, 0.0152], ["C", 0.3334, 0.4986, 0.0143], ["C", 0.5005, 0.8353, 0.0138], ["C", 0.4988, 0.3324, 0.0148], ["C", 0.6666, 0.6644, 0.015], ["C", 0.8333, 0.9979, 0.0144], ["C", 0.6653, 0.165, 0.0126], ["C", 0.8316, 0.4971, 0.0145], ["C", 0.9976, 0.83, 0.0143], ["C", 0.9978, 0.33, 0.0134], ["Si", 0.1673, 0.6664, 0.0574], ["Si", 0.3325, 0.999, 0.0574], ["Si", 0.167, 0.1665, 0.0579], ["Si", 0.3333, 0.4996, 0.0576], ["Si", 0.5, 0.8342, 0.0573], ["Si", 0.4995, 0.3333, 0.0579], ["Si", 0.6669, 0.6661, 0.058], ["Si", 0.8334, 0.9998, 0.0576], ["Si", 0.6664, 0.1661, 0.0569], ["Si", 0.8327, 0.4993, 0.0578], ["Si", 0.9993, 0.8327, 0.0576], ["Si", 0.9993, 0.3324, 0.0572], ["C", 0.1667, 0.5, 0.0721], ["C", 0.3333, 0.8333, 0.0721], ["C", 0.1667, 1.0, 0.0721], ["C", 0.3333, 0.3333, 0.0721], ["C", 0.5, 0.6667, 0.0721], ["C", 0.5, 0.1667, 0.0721], ["C", 0.6667, 0.5, 0.0721], ["C", 0.8333, 0.8333, 0.0721], ["C", 0.6667, 1.0, 0.0721], ["C", 0.8333, 0.3333, 0.0721], ["C", 0.0, 0.6667, 0.0721], ["C", 0.0, 0.1667, 0.0721], ["Si", 0.1667, 0.5, 0.1155], ["Si", 0.3333, 0.8333, 0.1155], ["Si", 0.1667, 1.0, 0.1155], ["Si", 0.3333, 0.3333, 0.1155], ["Si", 0.5, 0.6667, 0.1155], ["Si", 0.5, 0.1667, 0.1155], ["Si", 0.6667, 0.5, 0.1155], ["Si", 0.8333, 0.8333, 0.1155], ["Si", 0.6667, 1.0, 0.1155], ["Si", 0.8333, 0.3333, 0.1155], ["Si", 0.0, 0.6667, 0.1155], ["Si", 0.0, 0.1667, 0.1155], ["C", 0.1667, 0.6667, 0.1299], ["C", 0.3333, 0.0, 0.1299], ["C", 0.1667, 0.1667, 0.1299], ["C", 0.3333, 0.5, 0.1299], ["C", 0.5, 0.8333, 0.1299], ["C", 0.5, 0.3333, 0.1299], ["C", 0.6667, 0.6667, 0.1299], ["C", 0.8333, 0.0, 0.1299], ["C", 0.6667, 0.1667, 0.1299], ["C", 0.8333, 0.5, 0.1299], ["C", 0.0, 0.8333, 0.1299], ["C", 0.0, 0.3333, 0.1299], ["Si", 0.1667, 0.6667, 0.1732], ["Si", 0.3333, 0.0, 0.1732], ["Si", 0.1667, 0.1667, 0.1732], ["Si", 0.3333, 0.5, 0.1732], ["Si", 0.5, 0.8333, 0.1732], ["Si", 0.5, 0.3333, 0.1732], ["Si", 0.6667, 0.6667, 0.1732], ["Si", 0.8333, 0.0, 0.1732], ["Si", 0.6667, 0.1667, 0.1732], ["Si", 0.8333, 0.5, 0.1732], ["Si", 0.0, 0.8333, 0.1732], ["Si", 0.0, 0.3333, 0.1732], ["C", 1.0, 0.5, 0.1875], ["C", 0.1667, 0.8333, 0.1875], ["C", 0.0, 0.0, 0.1875], ["C", 0.1667, 0.3333, 0.1875], ["C", 0.3333, 0.6667, 0.1875], ["C", 0.3333, 0.1667, 0.1875], ["C", 0.5, 0.5, 0.1875], ["C", 0.6667, 0.8333, 0.1875], ["C", 0.5, 1.0, 0.1875], ["C", 0.6667, 0.3333, 0.1875], ["C", 0.8333, 0.6667, 0.1875], ["C", 0.8333, 0.1667, 0.1875], ["Si", 1.0, 0.5, 0.231], ["Si", 0.1667, 0.8333, 0.231], ["Si", 0.0, 0.0, 0.231], ["Si", 0.1667, 0.3333, 0.231], ["Si", 0.3333, 0.6667, 0.231], ["Si", 0.3333, 0.1667, 0.231], ["Si", 0.5, 0.5, 0.231], ["Si", 0.6667, 0.8333, 0.231], ["Si", 0.5, 1.0, 0.231], ["Si", 0.6667, 0.3333, 0.231], ["Si", 0.8333, 0.6667, 0.231], ["Si", 0.8333, 0.1667, 0.231], ["C", 0.1667, 0.6667, 0.2454], ["C", 0.3333, 0.0, 0.2454], ["C", 0.1667, 0.1667, 0.2454], ["C", 0.3333, 0.5, 0.2454], ["C", 0.5, 0.8333, 0.2454], ["C", 0.5, 0.3333, 0.2454], ["C", 0.6667, 0.6667, 0.2454], ["C", 0.8333, 0.0, 0.2454], ["C", 0.6667, 0.1667, 0.2454], ["C", 0.8333, 0.5, 0.2454], ["C", 0.0, 0.8333, 0.2454], ["C", 0.0, 0.3333, 0.2454], ["H", 0.1667, 0.6667, 0.27], ["H", 0.3333, 0.0, 0.27], ["H", 0.1667, 0.1667, 0.27], ["H", 0.3333, 0.5, 0.27], ["H", 0.5, 0.8333, 0.27], ["H", 0.5, 0.3333, 0.27], ["H", 0.6667, 0.6667, 0.27], ["H", 0.8333, 0.0, 0.27], ["H", 0.6667, 0.1667, 0.27], ["H", 0.8333, 0.5, 0.27], ["H", 0.0, 0.8333, 0.27], ["H", 0.0, 0.3333, 0.27], ["Ta", 0.6452, 0.4732, 0.9315], ["O", 0.046, 0.4801, 0.7859], ["O", 0.6052, 0.6071, 0.9109], ["O", 0.5324, 0.7601, 0.8461], ["Ta", 0.1178, 0.9807, 0.8777], ["O", 0.4964, 0.4834, 0.8457], ["Ta", 0.3752, 0.3397, 0.8721], ["O", 0.8655, 0.6028, 0.7711], ["O", 0.6472, 0.3403, 0.9624], ["Ta", 0.08, 0.3828, 0.8182], ["O", 0.8192, 0.5202, 0.9127], ["O", 0.3267, 0.8405, 0.715], ["O", 0.4931, 0.4795, 0.6675], ["O", 0.8502, 0.1715, 0.666], ["O", 0.9949, 0.5107, 0.963], ["O", 0.673, 0.3193, 0.7918], ["O", 0.9261, 0.0207, 0.7179], ["Ta", 0.0746, 0.0495, 0.8007], ["O", 0.922, 0.9311, 0.7768], ["Ta", 0.6688, 0.1396, 0.799], ["O", 0.9971, 0.3084, 0.9074], ["O", 0.6607, 0.0321, 0.7197], ["O", 0.5641, 0.5079, 0.7853], ["O", 0.1476, 0.5578, 0.7271], ["Hf", 0.3161, 0.9833, 0.7516], ["O", 0.8054, 0.7548, 0.7261], ["O", 0.2056, 0.3684, 0.8559], ["O", 0.1647, 0.8524, 0.8516], ["O", 0.5765, 0.0465, 0.8359], ["Ta", 0.5138, 0.697, 0.9339], ["O", 0.0136, 0.6867, 0.7161], ["O", 0.6591, 0.8127, 0.964], ["O", 0.5147, 0.5119, 0.9624], ["O", 0.2719, 0.3483, 0.9079], ["O", 0.4306, 0.9594, 0.8933], ["O", 0.0236, 0.5154, 0.6656], ["O", 0.6051, 0.8754, 0.9126], ["Ta", 0.4015, 0.2924, 0.7015], ["Hf", 0.1702, 0.1626, 0.9384], ["O", 0.6377, 0.8086, 0.666], ["Ta", 0.1577, 0.6664, 0.6928], ["O", 0.3541, 0.6185, 0.9029], ["Ta", 0.5032, 0.6191, 0.8115], ["Ta", 0.9975, 0.6535, 0.9369], ["O", 0.5091, 0.3117, 0.9051], ["O", 0.0959, 0.599, 0.9063], ["O", 0.3597, 0.6691, 0.9623], ["O", 0.8869, 0.2676, 0.8239], ["O", 0.3301, 0.6911, 0.6664], ["Ta", 0.1703, 0.4627, 0.8918], ["Hf", 0.7454, 0.9051, 0.7517], ["O", 0.0157, 0.9863, 0.8412], ["Ta", 0.0302, 0.1981, 0.6963], ["O", 0.1685, 0.3192, 0.9633], ["Ta", 0.0377, 0.6651, 0.8652], ["Hf", 0.742, 0.2314, 0.7008], ["Ta", 0.5735, 0.9241, 0.8685], ["O", 0.0148, 0.0189, 0.6658], ["Hf", 0.5086, 0.8679, 0.6957], ["O", 0.3391, 0.1682, 0.9625], ["O", 0.1845, 0.7802, 0.7713], ["O", 0.6732, 0.3222, 0.6675], ["O", 0.0171, 0.7892, 0.8999], ["O", 0.1612, 0.9756, 0.7245], ["O", 0.313, 0.5414, 0.805], ["O", 0.1107, 0.2399, 0.7982], ["O", 0.2674, 0.0633, 0.9101], ["O", 0.1539, 0.3269, 0.664], ["Ta", 0.6811, 0.4526, 0.7627], ["O", 0.829, 0.6473, 0.9618], ["O", 0.288, 0.1595, 0.8553], ["O", 0.6688, 0.1755, 0.9132], ["O", 0.7544, 0.3722, 0.7319], ["O", 0.7705, 0.0364, 0.8723], ["O", 0.1407, 0.8213, 0.6664], ["O", 0.9458, 0.2872, 0.7161], ["O", 0.7762, 0.0796, 0.7766], ["O", 0.8283, 0.1429, 0.9613], ["O", 0.4811, 0.0073, 0.9601], ["O", 0.2256, 0.2664, 0.7157], ["O", 0.5275, 0.0167, 0.665], ["O", 0.0148, 0.0072, 0.9635], ["O", 0.1091, 0.5289, 0.8532], ["O", 0.1383, 0.8081, 0.9619], ["O", 0.6105, 0.7778, 0.7849], ["O", 0.5632, 0.7477, 0.7225], ["Hf", 0.6452, 0.6499, 0.6968], ["O", 0.5619, 0.463, 0.7232], ["O", 0.2391, 0.0548, 0.7859], ["Ta", 0.4725, 0.0994, 0.9232], ["Ta", 0.043, 0.6099, 0.7574], ["O", 0.4457, 0.176, 0.7249], ["O", 0.8782, 0.5994, 0.8447], ["O", 0.34, 0.1795, 0.6654], ["Hf", 0.9924, 0.8673, 0.7007], ["Hf", 0.8232, 0.1195, 0.916], ["O", 0.0218, 0.0576, 0.9024], ["O", 0.8239, 0.6917, 0.6674], ["O", 0.5041, 0.0395, 0.7749]]}, "definitions": "The barrier for holes is the channel's valence edge less the insulator's, and that for electrons is the insulator's conduction edge less the channel's. By our own rule, the glass's valence edge passes over one filled level for every 20 anions, which in oxides usually puts it 0.2 to 0.7 eV under the highest, and with nitrogen can put it further. Its conduction edge passes over up to as many empty levels that are spread over fewer than ten atoms.", "run_times": ["r²SCAN and HSE06 on the channel's crystal (8 atoms): 8 s on 16 vCPUs (Intel Xeon).", "melt, quench and vibrations of the glass with PET-MAD, 6 runs (97 atoms): 1,628 to 2,008 s each on 4 vCPUs (AMD EPYC).", "r²SCAN relaxation of the glass in the DFT code, 6 runs (97 atoms): 129 to 604 s each on 16 vCPUs (AMD EPYC, Intel Xeon).", "levels of the glass in the DFT code, once with HSE06 and twice with dielectric-dependent PBE0, 6 runs (97 atoms): 219 to 440 s each on 16 vCPUs (AMD EPYC, Intel Xeon).", "melt and quench of the insulator on the channel with PET-MAD, 10 runs (267 atoms): 796 to 1,703 s each on 16 vCPUs (AMD EPYC, Intel Xeon).", "r²SCAN relaxation of the stack in the DFT code, 10 runs (363 atoms): 276 to 622 s each on 16 vCPUs (AMD EPYC, Intel Xeon)."]}